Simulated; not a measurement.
{"formula": "BaAgTaS4", "space_group": "P2_1/m", "property": "orbital make-up of the electronic states", "method": {"name": "r²SCAN+rVV10, with Löwdin's projections of the states", "program": "our DFT code", "known_error": "In our tests on 61 crystals, our DFT code and VASP agreed within 0.05 eV on a centre and 1 point on a share nine times in ten, but another choice of orbitals often changes a share by 10 to 60% of itself, and typically moves a centre by 0.1 eV, or by 0.3 for an early metal's d and 0.7 for a metal's p."}, "notes": ["Our DFT code projects the states on free atoms' orbitals, made orthogonal by Löwdin's method, and our own script averages over energy, so counts and shares are approximate.", "A shell's centre is the mean energy of the middle 80% of its filled states, over all its element's atoms, and its marks are the means around their 10% and 90% points. Its count includes its share of the bonds, so a formally empty shell has one too.", "Energies are from the valence-band top, and states are counted down to −12 eV, or −17 for Ba 5p, Ta 5d and S 3p. A shell may have gaps between its marks, so its centre is a mean and needn't be a level. Weight in a distant band can pull a mark far out, and the centre too.", "The shares of the highest filled and the lowest empty state are means over any states that are degenerate with them. Those within 0.3 eV can differ, since a flatter band nearby can outweigh that state.", "The rest of the states lies in shells that aren't named, such as most elements' outer s, or in no orbital, as between the atoms. Most metals' empty p shells aren't projected on, so their neighbours' counts and shares take in part of that weight.", "The empty d shell of Ba is projected on for the shares, and not for the counts.", "The d shell of Ba is wide enough to take in part of the neighbours' states, so its weight in the filled states can be too high.", "These states are calculated without spin–orbit coupling, which would split Ba 5p and Ta 5d.", "The remaining notes are on the crystal's structure and ground state.", "r²SCAN+rVV10 puts Cu's and Ag's filled d levels too high, so such a compound's gap is typically 0.6 to 1.1 eV too narrow, and can close."], "structure": {"cell": {"a": 6.109, "b": 7.137, "c": 8.509, "beta": 104.92}, "sites": [["Ag", "2e", 0.2174, 0.25, 0.3802], ["Ba", "2e", 0.2552, 0.25, 0.92], ["Ta", "2e", 0.7017, 0.25, 0.3144], ["S", "2e", 0.8604, 0.25, 0.0973], ["S", "2e", 0.9543, 0.25, 0.5619], ["S", "4f", 0.4649, -0.0007, 0.2714]], "relaxed_in": "r²SCAN+rVV10", "starting_structure": "a calculated one from the Alexandria database"}, "values": {"filled_shells": {"Ag 4d": {"electrons_per_atom": 9.8, "centre_eV": -3.0, "lower_mark_eV": -4.1, "upper_mark_eV": -1.2}, "Ba 5p": {"electrons_per_atom": 6.0, "centre_eV": -12.56, "lower_mark_eV": -13.2, "upper_mark_eV": -11.6}, "Ta 5d": {"electrons_per_atom": 3.7, "centre_eV": null, "lower_mark_eV": null, "upper_mark_eV": -1.7}, "S 3p": {"electrons_per_atom": 4.8, "centre_eV": -2.28, "lower_mark_eV": -4.0, "upper_mark_eV": -0.5}}, "shares_within_0.3_eV_of_the_valence_band_top_percent": {"S 3p": 75, "Ag 4d": 18, "Ta 5d": 2, "Ba 5d": 2, "the rest": 3}, "shares_within_0.3_eV_of_the_conduction_band_bottom_percent": {"Ta 5d": 54, "S 3p": 20, "Ba 5d": 12, "Ag 4d": 1, "the rest": 13}, "shares_of_the_highest_filled_state_percent": {"S 3p": 77, "Ag 4d": 18, "Ba 5d": 2, "Ta 5d": 1, "the rest": 2}, "shares_of_the_lowest_empty_state_percent": {"Ta 5d": 54, "Ba 5d": 14, "S 3p": 14, "Ag 4d": 1, "the rest": 17}}, "ground_state": {"method": "r²SCAN+rVV10", "program": "our DFT code", "energy_above_hull_meV_per_atom": 68, "magnetic_order": "none"}, "notes_on_the_results": {"notes": ["Part of Ta 5d lies far down, among the s bands, which pull its lower mark down to −9.3 eV, and can pull its centre too, which comes out at −3.27 eV, so neither is given as a value.", "The highest energy at which Ba 5p holds most of the states is −12.41 eV, with no empty range between that and the next filled states."]}, "run_times": {"this_property": ["Our DFT code, r²SCAN+rVV10 single point with density of states, 2 runs (14 atoms, 60 k-points, 560-point k-mesh for the density of states): 37 to 42 s each on 16 vCPUs (AMD EPYC).", "Of these, the runs added for the analysis of the shells (methods run: r²SCAN+rVV10) used 9.9 vCPU-minutes.", "Of these, the runs added for the analysis of the band edges (methods run: r²SCAN+rVV10) used 11 vCPU-minutes.", "A calculation may also rest on runs that weren't added for it."]}}